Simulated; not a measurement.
{"film": "amorphous In–Zn oxide (In:Zn = 1:5)", "defect": "an oxygen vacancy", "method": "Plane-wave PAW DFT in VASP 6.6.1, with the potentials In_d, Ga_d_GW, Zn, O and H, at 450 eV, in a periodic amorphous cell of about 72 metal atoms, made self-consistent at the one k-point (¼, ¼, ¼). Each run begins with a rough one in PBEsol, which in a charged cell gives a BRMIX warning, as it starts from neutral atoms. Every run is a single point at a structure that r²SCAN relaxed in our DFT code, in a cell that a learned potential had quenched. A defect's structure is a minimum from a search about one site. It needn't be the lowest there, nor its charge the stable one. The cell has one defect for about 100 O, and a uniform background cancels any charge. Its O are matched to the perfect film's by the least movement, which also names any vacant site, and a distance from the defect is from the nearest of that site and its H. r²SCAN and LAK are meta-GGAs, and HSE06 is a screened hybrid. A hyperfine coupling, as ESR or ENDOR sees it, is between the cell's one unpaired electron and a nucleus, with the atoms at rest, scalar relativity and no spin–orbit coupling. It has an isotropic (Fermi contact) part and a dipolar one, and its principal values include both. The core's polarisation is included for O, and left out for the metals. The nuclear g-factors are 5.586 for ¹H, −0.758 for ¹⁷O, 1.231 for ¹¹⁵In, 1.344 for ⁶⁹Ga and 0.350 for ⁶⁷Zn, from PySCF's table. An atom's spin is that within its own sphere, so the atoms' spins add up to less than one, and H's small sphere holds only about 37% of a neutral H atom's. The spread is the share of the atoms over which the spin lies, by the participation ratio of their spins' sizes. The pattern's standard deviation is that in field of all the ESR lines together, resolved splittings included, from the couplings of all the cell's In, Ga and H, taken as those isotopes, over all directions, at a g of 2 and in a much greater field. It isn't one line's width, and where one nucleus gives most of it, ESR may see separate lines. In, Ga and Zn count as bonded to O within 2.65, 2.35 and 2.5 Å, and to H within 2.45, 2.2 and 2.25, and H to O within 1.3. Sites with no such form, which can be most of them, give no value. Two sites that lead to one form count once, and a quantity is over those that have it in all its methods.", "film's_making": "The film is modelled by 6 cubic, periodic and stoichiometric cells of 150 atoms, with no surface and no hydrogen of their own. A learned potential cooled each from a melt, at 30 K/ps from 1,900 to 700 K, at no pressure. Most compositions were cooled more slowly, but those like this one then tend to crystallise. 2 more of this film's cells were dropped for beginning to crystallise. r²SCAN relaxed the cells to zero pressure, though a cube keeps a shear stress of about 1 GPa, and aged them: it put a vacancy (neutral, and +2) or a proton at each O, or a hydride beside each metal atom, relaxed, undid that and relaxed again, and kept any form that was over 0.04 eV lower with no O–O or metal–metal bond. A wider search can still find lower ones. A sputtered or ALD film isn't made so, and its structure may differ.", "known_errors": "Such a form is almost never the stable one, and many sites have none. Of about 2,100, 99% lay over the mean of the two neighbouring charges in HSE06, and a neutral H atom by 1.7 to 3.2 eV. In eight small radicals in r²SCAN, each element's largest principal values were on average within 3% of those of PySCF with all electrons. In another, whose spin lies in a p orbital of O, r²SCAN's isotropic part there was 50% too large, and HSE06's 4%. At a Zn with spin in its d shell, the core's term that is left out can exceed the isotropic coupling. In six defects' cells in r²SCAN, four k-points moved the largest isotropic coupling by at most 3%, though in three the gap closed, so a larger cell, which wasn't tried, might not hold the electron so. LAK's and HSE06's values are at r²SCAN's structure, and would differ at their own. No second code has repeated a film.", "lab_check": "Against the largest principal values at ten nuclei, of interstitial Zn in ZnSe, H in CaF₂, muonium in MgO and the radicals ZnH, GaO and InO, HSE06's median miss was 5%, with eight within 30%, which passes our bars of 15% and three quarters. r²SCAN's was 5%, and LAK's 6%. But the only Ga and In among them, in GaO and InO, were 46 and 68% too small in HSE06, 30 and 44% in r²SCAN, and 10 and 12% in LAK. We found no measured coupling of a vacancy, or in a film.", "summary_of": "Hyperfine couplings", "density_g/cm³": 5.92, "cells": 6, "the standard deviation of the whole ESR pattern at charge +1, in mT": {"values": 11, "how_many_of_those_are_of_a_form_that": {"is shallow in r²SCAN, and may ionise in a larger cell": 8, "lies over another that a wider search found at its site": 1}, "mean": {"r²SCAN": 108.1, "LAK": 110.8, "HSE06": 120.6}, "standard_deviation": {"r²SCAN": 131.3, "LAK": 139.5, "HSE06": 146.9}, "least": {"r²SCAN": 3.1, "LAK": 2.5, "HSE06": 2.6}, "most": {"r²SCAN": 391.9, "LAK": 415.9, "HSE06": 425.8}}, "¹¹⁵In's isotropic coupling at the metal with the most spin at charge +1, in MHz": {"values": 5, "how_many_of_those_are_of_a_form_that": {"is shallow in r²SCAN, and may ionise in a larger cell": 4, "lies over another that a wider search found at its site": 1}, "mean": {"r²SCAN": 2137, "LAK": 2230, "HSE06": 2414}, "standard_deviation": {"r²SCAN": 1042, "LAK": 1129, "HSE06": 1098}, "least": {"r²SCAN": 1004, "LAK": 975, "HSE06": 1142}, "most": {"r²SCAN": 3814, "LAK": 4050, "HSE06": 4145}}, "⁶⁷Zn's isotropic coupling at the metal with the most spin at charge +1, in MHz": {"values": 6, "how_many_of_those_are_of_a_form_that": {"is shallow in r²SCAN, and may ionise in a larger cell": 4}, "mean": {"r²SCAN": 202, "LAK": 206, "HSE06": 219}, "standard_deviation": {"r²SCAN": 90, "LAK": 96, "HSE06": 97}, "least": {"r²SCAN": 108, "LAK": 110, "HSE06": 120}, "most": {"r²SCAN": 321, "LAK": 337, "HSE06": 352}}}